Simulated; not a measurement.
{"formula": "NaPrO2", "space_group": "I4_1/amd", "property": "point defect", "of": {"defect": "interstitial Pr"}, "method": {"name": "r²SCAN supercell at one k-point, searched from several starting structures in PBEsol, relaxed in VASP, given its energies by single points in our DFT code, corrected for its size, and set against HSE06's band edges, with the 4f electrons of Pr held in the core, as many as Pr³⁺ has", "program": "VASP 6.6.1 for the supercells' structures, with our DFT code for their energies, our DFT code for the band edges and the permittivity, and pydefect 0.10.1 for the correction", "known_error": "This sort of defect wasn't checked systematically, but donors' levels deeper than 0.1 eV were 0.4 eV from measured ones on average, and anion vacancies' 0.6 eV; any level at which the 4f shell of Pr gains or loses an electron is missing, and so is any charge that needs one; formation energies were 0.5 eV off for Schottky and Frenkel pairs, nearly all in halides, and a like calculation of neutral oxygen vacancies was 0.8 eV off. All those tests but the oxygen vacancies' had VASP's energies for the supercells, and not our DFT code's. The cells weren't relaxed again in our DFT code, which would usually change the energies only slightly."}, "notes": ["Charges from +3 to +1 were calculated, in a supercell of 64 atoms whose images lie 9.6 Å apart. There, at one mean-value k-point, away from Γ, VASP relaxed nine defect structures with PBEsol, and then, with r²SCAN, the best at each charge that the defect held. A relaxation stops, often at its first step in the second functional, once it is predicted to gain under 4 meV more in the first or 8 meV in the second, and that gain is counted. One that runs out of steps may have up to 50 meV left. The size correction (after Kumagai and Oba) uses a static permittivity of 14 to 27 by axis.", "Aligned by the mean electrostatic potential, HSE06's valence-band top lies 0.74 eV below r²SCAN's, and its conduction-band bottom 0.11 eV above r²SCAN's, whose gap is 3.89 eV with the supercell's settings. The 4f electrons of Pr are held in the core, so any band edge, level or trapping that they would bring is left out. Unless it is said below, a deep level stays put while those edges move, so its depth changes by that edge's shift.", "The remaining notes are on the crystal's structure and ground state.", "Pr is calculated as trivalent, with its 4f electrons held in the core, so their moment and levels are left out. Its PAW file is pslibrary's, regenerated with an added f projector that was set by agreement with VASP.", "Pr's filled 4f level can really lie above the anions' bands, and narrow the gap greatly.", "The gap in r²SCAN is usually too narrow, unless a real 4f level lies inside it."], "caution": "Some of these results are doubtful; see the notes after them.", "values": {"host_band_gap_eV": 4.74, "stable_charges": [3, 2], "further_charges_may_be_stable": true, "transition_levels": [{"charges": "+3/+2", "above_valence_band_eV": null, "below_conduction_band_eV": null}], "formation_energy_with_fermi_level_at_valence_band_top_eV": {"+3": -7.75, "+2": null}, "formation_energy_with_fermi_level_in_mid_gap_eV": -0.64, "growth_for_these_energies": {"favours_the_defect": "most", "chemical_potentials_from_elements_at_0_K_eV": {"Pr": -1.71}, "in_equilibrium_with": ["elemental Na", "solid Pr₂O₃ from the Materials Project"]}, "opposite_growth": {"chemical_potentials_from_elements_at_0_K_eV": {"Pr": -7.58}, "in_equilibrium_with": ["O₂ gas at 1000 K and 1 bar", "solid Na₂O from the Materials Project"], "adds_to_formation_energy_eV": 5.87}, "unpaired_electrons_outside_4f_shells": {"+3": 0, "+2": 1}}, "structure": {"origin_choice": 2, "cell": {"a": 4.784, "c": 11.135}, "sites": [["Na", "4a", 0, 0.75, 0.125], ["Pr", "4b", 0, 0.25, 0.375], ["O", "8e", 0, 0.25, 0.156]], "relaxed_in": "r²SCAN", "starting_structure": "a calculated one from the Materials Project"}, "ground_state": {"method": "r²SCAN", "program": "our DFT code", "energy_above_hull_meV_per_atom": 0, "magnetic_order_without_4f_moments": "none"}, "notes_on_the_results": {"notes": ["The formation energies and levels are from single points in our DFT code with r²SCAN, at the same k-point, on the structures that VASP relaxed: the perfect cell's and the defect's at charges of +3, +2 and +1, and also as the trapped electron distorts it. The elements' energies are our DFT code's too, as the chemical potentials are. The structures, the spins, the orbitals that decide which states count, the band masses and the relaxation that follows a capture are VASP's. So are r²SCAN's own gap and band edges above. Our DFT code holds the 4f electrons of Pr in the core too, with an f projector that was set by agreement with VASP.", "It isn't known whether the defect can turn negative.", "At a charge of +3, it has 5 O at 2.35 to 2.39 Å, and one Na atom has moved 3.2 Å away from it. At a charge of +2 the defect has the localised electron. 48% of its orbital is on one Pr, with 33% in all on four more Pr nearby. The first Pr's 5 bonds to O, of 2.35 to 2.39 Å, lengthen by between 0.00 and 0.11 Å. Farther out, one Na at 4.99 Å moves most, by 0.24 Å.", "At a charge of +1 it or the atoms near it can rearrange, but the best such structure that was found misses being stable by 0.39 eV where it comes nearest: it has 5 O at 2.44 to 2.55 Å, and one Na atom has moved 3.3 Å away from it.", "The competing phases have Pr only as trivalent, so a real phase with another valence could raise the defect's least cost. From its element at 0 K, whatever else that would form, it costs 1.71 eV less.", "The following capture's numbers are only for information, and aren't settled, since the energy of one of its two charges isn't. At a charge of +2 the defect can capture a hole from the valence-band top, which frees 3.69 eV. The atoms then move, by 2.6 amu^½ Å in mass-weighted distance, and give 0.85 eV to phonons, so the emission peaks at 2.84 eV. Of that relaxation, 0.38 eV is the correction for the cell's size, mostly for the ions' polarisation beyond it. The motion and its forces are only those within the cell. By the forces that set off that motion, the phonons' mean energy is 52 meV, and so the Huang–Rhys factor is 16. That makes the band 0.49 eV wide at half its height in the cold, and 0.57 eV at 300 K. The two states' parabolas cross 2.4 eV up, which is the classical barrier to capture without light. Any error in HSE06's gap passes into these energies.", "These further numbers aren't settled. By r²SCAN's own states, at +3, +2 and +1, without the trapped one, (+2/+1) lies 0.17 eV below the conduction-band bottom.", "At a charge of +2 the electron settles deeply on Pr, whose empty d levels r²SCAN may put far too low, so that charge's energy and levels aren't settled. Whether a charge more negative than +2 is stable isn't known, since that turns on an energy that this method can't give.", "These numbers aren't settled, and are only for information. With the Fermi level at the valence-band top, the formation energy came out at −4.07 eV at a charge of +2, 0.59 eV or less at +1 and 5.31 eV or less at 0. A bound isn't a run's energy, but that of the next charge with a weakly bound carrier added. A localised carrier's energy is from an orbital of the distorted cell without it, and moves with its band edge from r²SCAN to HSE06. Counted from the valence-band top, the runs put the level (+3/+2) at 3.69 eV.", "O₂ is taken as no richer than at 1000 K and 1 bar, and all else is at 0 K. With the Fermi level less than 2.58 eV above the valence-band top its energy is below zero, so it would form until it had pushed the Fermi level back.", "Only its likeliest places were calculated, so a lower one may have been missed. At a charge of +3 it has pushed one Na so far that it may have taken that atom's site, and left that atom as the interstitial. The two may then cost less apart. Only the nearest neighbours are listed, so longer bonds may be left out. HSE06 often makes so wide a gap too narrow, by a few tenths of an eV or, in the widest, by over 2 eV, so levels may lie further from one edge or both than is given, and one just inside the true gap may be missed. The edges' error also passes into the formation energies of charged states, and of those with a shallow or localised carrier.", "The remaining notes are on the crystal's structure and ground state.", "Learned potentials relaxed some other structures of this formula and put them higher, and DFT didn't calculate them, so one may still be lower."]}, "run_times": {"this_property": ["Our DFT code, r²SCAN single point (8 atoms, 75 k-points): 6 s on 4 vCPUs (Intel Xeon).", "Our DFT code, HSE06 single point with band energies (8 atoms, 75 k-points, bands at 2 k-points): 24 s on 16 vCPUs (AMD EPYC).", "Our DFT code, r²SCAN single point with band energies (8 atoms, 147 k-points, bands at 4 k-points): 8 s on 4 vCPUs (Intel Xeon).", "Our DFT code, r²SCAN DFPT Γ-point phonons, permittivity and Born charges with their ground state (8 atoms, 75 k-points, 144-point k-mesh for the field's response in a reduced basis, 384-point k-mesh for the sum of the electric susceptibility): 3.3 min on 4 vCPUs (AMD EPYC).", "pydefect, finite-size charge corrections, 19 runs: 2 to 7 s each on 4 vCPUs (Intel Xeon), summing to 55 s.", "Our DFT code, r²SCAN single point, 5 runs (1 k-point): from 18 s (65 atoms, charged cell) to 60 s (64 atoms) on 16 vCPUs (Intel Xeon), summing to 3.6 min.", "Our DFT code, r²SCAN single point with band energies (8 atoms, 147 k-points, bands at 18 k-points): 16 s on 16 vCPUs (Intel Xeon).", "Its runs, timed or not, include those on the perfect crystal, and any on an element, but not those behind its hull of competing phases."]}}